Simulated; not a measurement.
{"formula": "RuAl2", "space_group": "I4/mmm", "property": "shifts of the vibrations at Γ with pressure", "method": {"name": "harmonic modes at Γ, from force constants by perturbation theory in r²SCAN, in cells with 2% less and more volume, with the shape and atoms relaxed", "program": "The DFT code, with our own scripts for the modes and their slopes", "known_error": "In our only test on a metal, Sb, the slope was nearly twice the measured one, while in 14 insulators without moments, half of 62 measured slopes, all under 10 cm⁻¹ per GPa, were met within 0.4."}, "notes": ["A Grüneisen parameter is −d ln ν/d ln V, and a slope is that times the frequency over the bulk modulus, both at zero pressure and 0 K.", "In our tests on 20 non-magnetic metals in r²SCAN, 1.5 times the k-points along each axis changed the highest line's Grüneisen parameter by 3% or less in 18, and by 10 and 14% in the other two.", "In our tests, two codes' Grüneisen parameters differed by up to 0.15 for lines above 170 cm⁻¹, and mostly by up to 0.4 for those from 90 to 150, and none under 90 was compared.", "The k-points can move a metal's low modes far: in our tests a denser mesh raised one by half in one metal, and made a large imaginary one real in another.", "The remaining notes are on the crystal's structure and ground state.", "A real form can lie above another if it is made at high pressure or temperature. DFT can also misrank two forms, as r²SCAN puts rutile above anatase, and hcp Co above bcc."], "caution": "Some of these results are doubtful; see the notes after them.", "structure": {"cell": {"a": 3.122, "c": 8.445}, "sites": [["Ru", "2a", 0, 0, 0], ["Al", "4e", 0, 0, 0.3409]], "relaxed_in": "r²SCAN", "starting_structure": "a calculated one from the Materials Project"}, "values": {"highest_mode_slope_cm-1_per_GPa": 3.1, "highest_mode_gruneisen_parameter": 1.26, "least_gruneisen_parameter_of_modes_from_50_cm-1": 1.26, "modes": [{"frequency_cm-1": 257, "symmetry": "A2u", "allowed_in": "infrared", "gruneisen_parameter": 2.14, "slope_cm-1_per_GPa": 3.0, "kinetic_energy_and_motion": "Al 65%, Ru 35%"}, {"frequency_cm-1": 266, "symmetry": "Eu", "allowed_in": "infrared", "gruneisen_parameter": 1.77, "slope_cm-1_per_GPa": 2.6, "kinetic_energy_and_motion": "Al 65%, Ru 35%"}, {"frequency_cm-1": 339, "symmetry": "Eg", "allowed_in": "Raman", "gruneisen_parameter": 1.78, "slope_cm-1_per_GPa": 3.3, "kinetic_energy_and_motion": "Al 100%"}, {"frequency_cm-1": 456, "symmetry": "A1g", "allowed_in": "Raman", "gruneisen_parameter": 1.26, "slope_cm-1_per_GPa": 3.1, "kinetic_energy_and_motion": "Al 100%"}], "bulk_modulus_GPa": 184, "percent_change_of_axes_for_1_percent_of_volume": {"a": 0.32, "c": 0.37}}, "ground_state": {"method": "r²SCAN", "program": "dft", "energy_above_hull_meV_per_atom": 20, "magnetic_order": "none"}, "notes_on_the_results": {"notes": ["If it's really a metal, free electrons largely hide the infrared lines.", "A separate calculation of its harmonic spectrum, by frozen waves, found no imaginary mode at its own wavevectors.", "The remaining notes are on the crystal's structure and ground state.", "The crystal lies 20 meV per atom above another structure of this formula, one from the Materials Project in space group Fddd.", "The ground state's bands, in r²SCAN, touch or overlap only slightly, and that functional can close a real gap."]}, "run_times": {"this_property": ["r²SCAN relaxation in a fixed cell, 5 runs (3 atoms, 5,400 k-points): from 5 s (1 step) to 12 s (3 steps) on 16 vCPUs, summing to 37 s.", "r²SCAN DFPT Γ-point phonons with their ground state, 3 runs (3 atoms, 5,400 k-points): 32 to 69 s each on 16 vCPUs, summing to 2.7 min.", "Together these used 53 vCPU-minutes."]}}